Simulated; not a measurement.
{"formula": "C16H18NPS2", "space_group": "P-1", "property": "electric field gradients and quadrupole couplings", "method": {"name": "r²SCAN+rVV10", "program": "dft", "known_error": "In our tests on 74 crystals, 83 quadrupole couplings of various elements lay typically 10% from the measured ones, and within 25% four times in five, though small ones can be far off."}, "notes": ["The gradients are for atoms at rest. Vzz is the tensor's principal value of largest size. A coupling is the size of eQVzz/h, for the isotope's tabulated quadrupole moment Q (Stone, IAEA, INDC(NDS)-0833, 2021). A site's number counts its element's sites in the structure's order.", "Our tests had no ²H, and no ¹⁴N in a molecule. Where water or a CH₃, NH₃ or NH₄ group turns, a measured coupling is an average, and can be far smaller.", "The remaining notes are on the crystal's structure and ground state.", "In a crystal of molecules, the gap in r²SCAN+rVV10 was typically 35 to 45% narrower than by G₀W₀ in our tests."], "caution": "Some of these results are doubtful; see the notes after them.", "values": {"sites": {"C1": {"Vzz_1e21_V_per_m2": 3.42, "asymmetry": 0.2}, "C2": {"Vzz_1e21_V_per_m2": 0.84, "asymmetry": 0.34}, "C3": {"Vzz_1e21_V_per_m2": 0.86, "asymmetry": 0.39}, "C4": {"Vzz_1e21_V_per_m2": 3.05, "asymmetry": 0.08}, "C5": {"Vzz_1e21_V_per_m2": 3.41, "asymmetry": 0.05}, "C6": {"Vzz_1e21_V_per_m2": 2.92, "asymmetry": 0.24}, "C7": {"Vzz_1e21_V_per_m2": 3.31, "asymmetry": 0.1}, "C8": {"Vzz_1e21_V_per_m2": 2.95, "asymmetry": 0.11}, "C9": {"Vzz_1e21_V_per_m2": 3.0, "asymmetry": 0.1}, "C10": {"Vzz_1e21_V_per_m2": 2.91, "asymmetry": 0.17}, "C11": {"Vzz_1e21_V_per_m2": 2.9, "asymmetry": 0.15}, "C12": {"Vzz_1e21_V_per_m2": 3.35, "asymmetry": 0.16}, "C13": {"Vzz_1e21_V_per_m2": 3.16, "asymmetry": 0.17}, "C14": {"Vzz_1e21_V_per_m2": -1.84, "asymmetry": 0.98}, "C15": {"Vzz_1e21_V_per_m2": 1.77, "asymmetry": 0.99}, "C16": {"Vzz_1e21_V_per_m2": 3.16, "asymmetry": 0.14}, "H1": {"Vzz_1e21_V_per_m2": 2.62, "asymmetry": 0.05, "isotope": "2H", "quadrupole_coupling_size_MHz": 0.181, "highest_NQR_line_MHz": 0.138}, "H2": {"Vzz_1e21_V_per_m2": 2.76, "asymmetry": 0.03, "isotope": "2H", "quadrupole_coupling_size_MHz": 0.191, "highest_NQR_line_MHz": 0.145}, "H3": {"Vzz_1e21_V_per_m2": 2.8, "asymmetry": 0.02, "isotope": "2H", "quadrupole_coupling_size_MHz": 0.193, "highest_NQR_line_MHz": 0.146}, "H4": {"Vzz_1e21_V_per_m2": 2.89, "asymmetry": 0.05, "isotope": "2H", "quadrupole_coupling_size_MHz": 0.2, "highest_NQR_line_MHz": 0.153}, "H5": {"Vzz_1e21_V_per_m2": 2.84, "asymmetry": 0.06, "isotope": "2H", "quadrupole_coupling_size_MHz": 0.196, "highest_NQR_line_MHz": 0.15}, "H6": {"Vzz_1e21_V_per_m2": 2.76, "asymmetry": 0.02, "isotope": "2H", "quadrupole_coupling_size_MHz": 0.19, "highest_NQR_line_MHz": 0.144}, "H7": {"Vzz_1e21_V_per_m2": 2.81, "asymmetry": 0.03, "isotope": "2H", "quadrupole_coupling_size_MHz": 0.194, "highest_NQR_line_MHz": 0.148}, "H8": {"Vzz_1e21_V_per_m2": 2.83, "asymmetry": 0.02, "isotope": "2H", "quadrupole_coupling_size_MHz": 0.196, "highest_NQR_line_MHz": 0.148}, "H9": {"Vzz_1e21_V_per_m2": 3.11, "asymmetry": 0.19, "isotope": "2H", "quadrupole_coupling_size_MHz": 0.215, "highest_NQR_line_MHz": 0.171}, "H10": {"Vzz_1e21_V_per_m2": 2.84, "asymmetry": 0.05, "isotope": "2H", "quadrupole_coupling_size_MHz": 0.197, "highest_NQR_line_MHz": 0.15}, "H11": {"Vzz_1e21_V_per_m2": 2.75, "asymmetry": 0.02, "isotope": "2H", "quadrupole_coupling_size_MHz": 0.19, "highest_NQR_line_MHz": 0.143}, "H12": {"Vzz_1e21_V_per_m2": 2.86, "asymmetry": 0.05, "isotope": "2H", "quadrupole_coupling_size_MHz": 0.197, "highest_NQR_line_MHz": 0.151}, "H13": {"Vzz_1e21_V_per_m2": 2.9, "asymmetry": 0.07, "isotope": "2H", "quadrupole_coupling_size_MHz": 0.2, "highest_NQR_line_MHz": 0.154}, "H14": {"Vzz_1e21_V_per_m2": 2.84, "asymmetry": 0.06, "isotope": "2H", "quadrupole_coupling_size_MHz": 0.196, "highest_NQR_line_MHz": 0.15}, "H15": {"Vzz_1e21_V_per_m2": 2.91, "asymmetry": 0.06, "isotope": "2H", "quadrupole_coupling_size_MHz": 0.201, "highest_NQR_line_MHz": 0.154}, "H16": {"Vzz_1e21_V_per_m2": 2.79, "asymmetry": 0.06, "isotope": "2H", "quadrupole_coupling_size_MHz": 0.193, "highest_NQR_line_MHz": 0.147}, "H17": {"Vzz_1e21_V_per_m2": 2.83, "asymmetry": 0.07, "isotope": "2H", "quadrupole_coupling_size_MHz": 0.196, "highest_NQR_line_MHz": 0.15}, "H18": {"Vzz_1e21_V_per_m2": 2.9, "asymmetry": 0.08, "isotope": "2H", "quadrupole_coupling_size_MHz": 0.2, "highest_NQR_line_MHz": 0.154}, "P": {"Vzz_1e21_V_per_m2": 2.15, "asymmetry": 0.24}, "N": {"Vzz_1e21_V_per_m2": -4.84, "asymmetry": 0.34, "Vzz_axis": "at 89° to the line to its nearest atom, an H", "isotope": "14N", "quadrupole_coupling_size_MHz": 2.39, "highest_NQR_line_MHz": 2.0}, "S1": {"Vzz_1e21_V_per_m2": -19.2, "asymmetry": 0.82, "isotope": "33S", "quadrupole_coupling_size_MHz": 32.3, "highest_NQR_line_MHz": 17.9}, "S2": {"Vzz_1e21_V_per_m2": 18.9, "asymmetry": 0.13, "isotope": "33S", "quadrupole_coupling_size_MHz": 31.7, "highest_NQR_line_MHz": 15.9}}}, "structure": {"cell": {"a": 8.564, "b": 9.007, "c": 11.511, "alpha": 87.79, "beta": 78.54, "gamma": 63.53}, "sites": [["C", "2i", 0.0038, 0.2758, 0.4177], ["C", "2i", 0.0205, 0.6737, 0.4535], ["C", "2i", 0.158, 0.1041, 0.3813], ["C", "2i", 0.1816, 0.5581, 0.1397], ["C", "2i", 0.1916, 0.7083, 0.134], ["C", "2i", 0.211, 0.7114, 0.7031], ["C", "2i", 0.2637, 0.2157, 0.8947], ["C", "2i", 0.2745, 0.2118, 0.7726], ["C", "2i", 0.2984, 0.0713, 0.9554], ["C", "2i", 0.3028, 0.4239, 0.1891], ["C", "2i", 0.3237, 0.7237, 0.1782], ["C", "2i", 0.325, 0.0631, 0.7103], ["C", "2i", 0.346, 0.9225, 0.8943], ["C", "2i", 0.3617, 0.9181, 0.7711], ["C", "2i", 0.4355, 0.4396, 0.2336], ["C", "2i", 0.4445, 0.5905, 0.2289], ["H", "2i", 0.0264, 0.3663, 0.3593], ["H", "2i", 0.0408, 0.7647, 0.3948], ["H", "2i", 0.0991, 0.3323, 0.5599], ["H", "2i", 0.0783, 0.5452, 0.1065], ["H", "2i", 0.0966, 0.8125, 0.0949], ["H", "2i", 0.1346, 0.5526, 0.4286], ["H", "2i", 0.1381, 0.0111, 0.4378], ["H", "2i", 0.1694, 0.0695, 0.2892], ["H", "2i", 0.2532, 0.7207, 0.5274], ["H", "2i", 0.2284, 0.3316, 0.9422], ["H", "2i", 0.2823, 0.1035, 0.3915], ["H", "2i", 0.2428, 0.3253, 0.7259], ["H", "2i", 0.2882, 0.0751, 0.0507], ["H", "2i", 0.2927, 0.3078, 0.1935], ["H", "2i", 0.3341, 0.8395, 0.1737], ["H", "2i", 0.339, 0.0584, 0.6146], ["H", "2i", 0.3723, 0.8103, 0.9416], ["H", "2i", 0.4546, 0.3957, 0.7356], ["P", "2i", 0.4246, 0.7271, 0.6877], ["N", "2i", 0.1626, 0.7202, 0.6003], ["S", "2i", 0.1018, 0.6982, 0.836], ["S", "2i", 0.4698, 0.2748, 0.4806]], "relaxed_in": "r²SCAN+rVV10", "starting_structure": "a measured one from the Crystallography Open Database"}, "ground_state": {"method": "r²SCAN+rVV10", "program": "dft", "energy_above_hull_meV_per_atom": 148, "magnetic_order": "none"}, "notes_on_the_results": {"notes": ["By Löwdin's projections, N's p orbital along the axis of Vzz holds 1.49 electrons, and the two across it 1.24 each on average. These counts move charge from anions to cations, so they compare only between sites with like neighbours, and to about 0.03 electron. In our tests such counts followed large changes of a gradient, but not always those of about 10%.", "Where the asymmetry is near 1, Vzz's sign and axis say little."]}, "run_times": {"this_property": ["r²SCAN+rVV10 single point with electric field gradients (76 atoms, 60 k-points): 26 s on 16 vCPUs (AMD EPYC).", "r²SCAN+rVV10 single point (76 atoms, 60 k-points): 69 s on 16 vCPUs (Intel Xeon).", "Together these used 25 vCPU-minutes."]}}